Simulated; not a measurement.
{"formula": "MgGeIrO6", "space_group": "P-31c", "property": "magnetic ground state among collinear orders", "method": {"name": "r²SCAN", "program": "dft", "known_error": "On insulators without a U in our tests, it told rightly whether a magnet has a net moment or is an antiferromagnet in 124 of 135, missed measured ordered moments by 0.4 μB on average, and gave an order to 9 of 22 that really have none. Its competing phases and elements may have used any of our builds. Put on one zero, their energies agreed within 0.13 meV per atom in nine of ten, but about one magnetic run in fifty ended in another state."}, "notes": ["The moments are spins alone, and a site's is that within a sphere whose radius is about 0.4 of its atom's shortest bond. That holds only a third to three quarters of a 4d or 5d ion's spin.", "The values with spin–orbit coupling rest on a further run, with no atom moved and the spins started along c. All the others leave it out.", "The magnetic orders were compared without spin–orbit coupling, which is strong on Ir, and can change which is lowest."], "caution": "Some of these results are doubtful; see the notes after them.", "structure": {"cell": {"a": 4.978, "c": 8.902}, "sites": [["Mg", "2b", 0, 0, 0], ["Ge", "2c", "1/3", "2/3", 0.25], ["Ir", "2d", "2/3", "1/3", 0.25], ["O", "12i", 0.0056, 0.3561, 0.1352]], "relaxed_in": "r²SCAN", "starting_structure": "a calculated one from the Alexandria database"}, "values": {"magnetic_order": "antiferromagnetic", "net_moment_μB_per_formula_unit": 0.0, "site_moments_μB": {"Ir": [1.01, -1.01], "O": [0.17, -0.17, 0.13, -0.13]}, "with_spin_orbit": {"sizes_of_spin_moments_μB": {"Ir": 0.94, "O": 0.15}}, "without_it_on_the_same_k_points": {"sizes_of_spin_moments_μB": {"Ir": 1.01, "O": 0.16}}, "list_of_orders": [{"order": "the ground state's order (spins opposed in 2/3 of the Ir–Ir pairs at 4.98 Å and 2/3 at 5.31 Å)", "energy_meV_per_magnetic_atom": -114}, {"order": "spins opposed in 2/3 of the Ir–Ir pairs at 4.98 Å and half at 5.31 Å", "energy_meV_per_magnetic_atom": -112}, {"order": "spins opposed in 2/3 of the Ir–Ir pairs at 4.98 Å and 1/3 at 5.31 Å", "energy_meV_per_magnetic_atom": -110}, {"order": "spins opposed in none of the Ir–Ir pairs at 4.98 Å and all at 5.31 Å", "energy_meV_per_magnetic_atom": -12.8}, {"order": "parallel spins", "energy_meV_per_magnetic_atom": 0}]}, "ground_state": {"method": "r²SCAN", "program": "dft", "energy_above_hull_meV_per_atom": 70}, "notes_on_the_results": {"notes": ["By their coarse meshes of k-points, the list's energies can be several meV off.", "The magnetic order is undecided, since the states that were compared may fill their orbitals differently. The values are for the one that ends lowest. Spins are opposed in 2/3 of the Ir–Ir pairs at 4.98 Å and in 2/3 at 5.30 Å. The spins form alternating (110) layers, 2.5 Å apart.", "This is the lowest state found from seven collinear starts. The list's distances and energies, per Ir, are from rougher runs with fewer k-points, on the structure relaxed from parallel spins. With the two compared states relaxed and with the full k-points, this state lies 116 meV per Ir below parallel spins. The list leaves out further states, from −6.5 up. In the list, the state at 0 is a metal.", "This order drops a symmetry axis through the Ir ions, whose partly filled d level can then take a filling of its orbitals that parallel spins may have missed. So its difference from parallel spins may not be a coupling of the spins, and the order is in doubt.", "Without a U, the gap in r²SCAN of a compound with moments on an open d shell can be several times too narrow."]}}